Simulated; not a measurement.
{"formula": "Tl2BaMo2O8", "space_group": "R-3m", "property": "band gap", "method": {"name": "HSE06, without phonons or spin–orbit coupling, but for the values that name the coupling", "program": "dft"}, "notes": ["HSE06's band edges were sought on its k-mesh, at points where the ground state's bands lie at or near their edges, and where its own levels pointed to a narrower gap. So a place that symmetry doesn't fix is usually taken from those bands, and is only rough.", "The change that spin–orbit coupling makes to the gap is from HSE06 made self-consistent with it.", "Coordinates of k are in the reciprocal axes of the conventional cell."], "structure": {"cell": {"a": 6.061, "c": 22.039}, "sites": [["Tl", "6c", 0, 0, 0.1944], ["Ba", "3a", 0, 0, 0], ["Mo", "6c", 0, 0, 0.4018], ["O", "6c", 0, 0, 0.322], ["O", "18h", 0.1602, 0.8398, 0.5727]], "relaxed_in": "r²SCAN", "starting_structure": "a calculated one from the Materials Cloud three-dimensional crystals database, as copied in the data set Massive Atomic Diversity"}, "values": {"band_gap_eV": 4.67, "gap_type": "indirect", "valence_top_at": "zone-boundary point k = (0.5, 0, 0.5)", "conduction_bottom_at": "near k = (0, 0.29, 0.6)", "least_direct_gap_eV": 4.71, "least_direct_gap_at": "zone-boundary point k = (0.5, 0, 0.5)", "band_gap_with_spin_orbit_eV": 4.57, "gap_type_with_spin_orbit": "direct, or nearly so", "least_direct_gap_with_spin_orbit_eV": 4.57}, "ground_state": {"method": "r²SCAN", "program": "dft", "energy_above_hull_meV_per_atom": 12, "band_gap_eV": 3.94, "band_gap_with_spin_orbit_eV": 3.86, "magnetic_order": "none"}, "notes_on_the_results": {"on_the_method": {"known_error": "In our tests on 35 oxides of early transition metals to which it gave over 4 eV, HSE06's gap was always wider than the measured one, mostly an edge of absorption, by 1.0 eV on average."}}, "run_times": {"this_property": ["HSE06 single point with band energies, 2 runs (13 atoms, 25 k-points): 14 s (bands at 2 k-points) and 16 s (bands at 5 k-points) on 16 vCPUs (AMD EPYC).", "HSE06+SOC single point with band energies (13 atoms, 25 k-points, bands at 2 k-points): 75 s on 16 vCPUs (AMD EPYC).", "Together these used 28 vCPU-minutes."]}}